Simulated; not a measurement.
{"formula": "PdAu6Zn2", "space_group": "C2/m", "property": "orbital make-up of the electronic states", "method": {"name": "r²SCAN, with Löwdin's projections of the states", "program": "our DFT code", "known_error": "In our tests on 61 crystals, our DFT code and VASP agreed within 0.05 eV on a centre and 1 point on a share nine times in ten, but another choice of orbitals often changes a share by 10 to 60% of itself, and typically moves a centre by 0.1 eV, or by 0.3 for an early metal's d and 0.7 for a metal's p."}, "notes": ["Our DFT code projects the states on free atoms' orbitals, made orthogonal by Löwdin's method, and our own script averages over energy, so counts and shares are approximate.", "A shell's centre is the mean energy of the middle 80% of its filled states, over all its element's atoms, and its marks are the means around their 10% and 90% points. Its count includes its share of the bonds, so a formally empty shell has one too.", "In our tests against measurement (in arXiv:1505.05245 and arXiv:2007.11150), r²SCAN put the d states of Zn and Cd 1.6 to 3.2 eV too high.", "Energies are from the Fermi level, and states are counted down to −12 eV, or −17 for Zn 3d. A shell may have gaps between its marks, so its centre is a mean and needn't be a level. Weight in a distant band can pull a mark far out, and the centre too.", "Densities of states are of both spins, and are converged to about 5%, except beside narrow peaks and in dips. Those at the Fermi level are averaged over about 0.1 eV, so beside a steep edge they take in its tail.", "These states are calculated without spin–orbit coupling, which would split Au 5d."], "caution": "Some of these results are doubtful; see the notes after them.", "values": {"filled_shells": {"Pd 4d": {"electrons_per_atom": 9.5, "centre_eV": -2.27, "lower_mark_eV": -5.1, "upper_mark_eV": -1.1}, "Au 5d": {"electrons_per_atom": 9.8, "centre_eV": -4.58, "lower_mark_eV": -6.4, "upper_mark_eV": -2.6}, "Zn 3d": {"electrons_per_atom": 10.0, "centre_eV": -7.79, "lower_mark_eV": -8.1, "upper_mark_eV": -6.7}}, "states_at_the_fermi_level_per_eV_per_atom": 0.3, "mean_states_per_eV_per_atom_in_ranges_from_the_fermi_level": {"−1.5 to 0 eV": 0.41, "−0.3 to 0 eV": 0.31, "0 to 0.3 eV": 0.3, "0 to 1.5 eV": 0.28}, "shares_at_the_fermi_level_percent": {"Au 5d": 19, "Pd 4d": 12, "the rest": 68}, "states_at_the_fermi_level_per_eV_per_atom_of_its_element": {"Pd 4d": 0.33, "Au 5d": 0.086, "Zn 3d": 0.005}}, "structure": {"cell": {"a": 7.603, "b": 4.848, "c": 8.379, "beta": 102.74}, "sites": [["Pd", "2a", 0, 0, 0], ["Au", "4i", 0.0271, 0, 0.342], ["Au", "4i", 0.3241, 0, 0.8888], ["Au", "4i", 0.351, 0, 0.234], ["Zn", "4i", 0.3229, 0, 0.5704]], "relaxed_in": "r²SCAN", "starting_structure": "a calculated one from the Alexandria database"}, "ground_state": {"method": "r²SCAN", "program": "our DFT code", "energy_above_hull_meV_per_atom": 88, "magnetic_order": "none"}, "notes_on_the_results": {"notes": ["Within 1.5 eV of the Fermi level the density of states, per eV and atom and averaged over about 0.1 eV, is highest (0.91) at the lower end of that range. Within 1.5 eV of the Fermi level it is lowest (0.24) at +1.30 eV.", "The rest of the states lies in shells that aren't named, such as most elements' outer s, or in no orbital, as between the atoms. At the Fermi level it is so large that the named shells are a poor description. Most metals' empty p shells aren't projected on, so their neighbours' counts and shares take in part of that weight.", "The remaining notes are on the crystal's structure and ground state.", "Another structure of this formula, one from Alexandria in space group C2/m too but with its atoms arranged differently, lies 67 meV per atom below the crystal."]}, "run_times": {"this_property": ["Our DFT code, r²SCAN single point with density of states (9 atoms, 405 k-points, 2,048-point k-mesh for the density of states): 75 s on 16 vCPUs (Intel Xeon)."]}}